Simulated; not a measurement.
{"formula": "NaAgCu2Cl4", "space_group": "I-42m", "property": "electric field gradients and quadrupole couplings", "method": {"name": "r²SCAN", "program": "dft", "known_error": "In our tests on 74 crystals, 83 quadrupole couplings of various elements lay typically 10% from the measured ones, and within 25% four times in five, though small ones can be far off."}, "notes": ["The gradients are for atoms at rest. Vzz is the tensor's principal value of largest size. A coupling is the size of eQVzz/h, for the isotope's tabulated quadrupole moment Q (Stone, IAEA, INDC(NDS)-0833, 2021).", "The remaining notes are on the crystal's structure and ground state.", "r²SCAN binds monovalent Cu in halides too weakly against divalent Cu and the metal, by 0.3 to 0.5 eV for each Cu atom in our tests against measurement. So it makes the real CuCl, CuBr and CuI unstable, and halides with less Cu too stable.", "r²SCAN puts Cu's and Ag's filled d levels too high, so such a compound's gap is typically 1 to 2 eV too narrow, and can close."], "values": {"sites": {"Na": {"Vzz_1e21_V_per_m2": -0.6, "asymmetry": 0.0, "isotope": "23Na", "quadrupole_coupling_size_MHz": 1.51, "highest_NQR_line_MHz": 0.756}, "Ag": {"Vzz_1e21_V_per_m2": -4.33, "asymmetry": 0.0}, "Cu": {"Vzz_1e21_V_per_m2": 1.24, "asymmetry": 0.0, "Vzz_axis": "along c", "isotope": "63Cu", "quadrupole_coupling_size_MHz": 6.62, "highest_NQR_line_MHz": 3.31}, "Cl": {"Vzz_1e21_V_per_m2": -6.88, "asymmetry": 0.31, "isotope": "35Cl", "quadrupole_coupling_size_MHz": 13.6, "highest_NQR_line_MHz": 6.9}}}, "structure": {"cell": {"a": 5.567, "c": 11.91}, "sites": [["Na", "2a", 0, 0, 0], ["Ag", "2b", 0, 0, 0.5], ["Cu", "4d", 0, 0.5, 0.25], ["Cl", "8i", 0.245, 0.245, 0.355]], "relaxed_in": "r²SCAN", "starting_structure": "a calculated one from the Alexandria database"}, "ground_state": {"method": "r²SCAN", "program": "dft", "energy_above_hull_meV_per_atom": 76, "magnetic_order": "none"}, "notes_on_the_results": {"notes": ["By Löwdin's projections, Cu's d orbitals hold 9.91 electrons, and dxy + dx²−y² − (dxz + dyz)/2 − dz² is 0.00, with z along the axis of Vzz. These counts move charge from anions to cations, so they compare only between sites with like neighbours, and to about 0.03 electron. A positive imbalance makes Vzz more positive, but uneven p orbitals, which aren't counted, often outweigh it."]}, "run_times": {"this_property": ["r²SCAN single point with electric field gradients (8 atoms, 200 k-points): 6 s on 4 vCPUs (AMD EPYC).", "r²SCAN single point (8 atoms, 200 k-points): 6 s on 4 vCPUs (AMD EPYC).", "Together these used 48 vCPU-seconds."]}}